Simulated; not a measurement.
{"formula": "BaSnS2", "space_group": "Pm", "property": "orbital make-up of the electronic states", "method": {"name": "r²SCAN+rVV10, with Löwdin's projections of the states", "program": "our DFT code", "known_error": "In our tests on 61 crystals, our DFT code and VASP agreed within 0.05 eV on a centre and 1 point on a share nine times in ten, but another choice of orbitals often changes a share by 10 to 60% of itself, and typically moves a centre by 0.1 eV, or by 0.3 for an early metal's d and 0.7 for a metal's p."}, "notes": ["Our DFT code projects the states on free atoms' orbitals, made orthogonal by Löwdin's method, and our own script averages over energy, so counts and shares are approximate.", "A shell's centre is the mean energy of the middle 80% of its filled states, over all its element's atoms, and its marks are the means around their 10% and 90% points. Its count includes its share of the bonds, so a formally empty shell has one too.", "Energies are from the valence-band top, and states are counted down to −17 eV. A shell may have gaps between its marks, so its centre is a mean and needn't be a level. Weight in a distant band can pull a mark far out, and the centre too.", "The shares of the highest filled and the lowest empty state are means over any states that are degenerate with them. Those within 0.3 eV can differ, since a flatter band nearby can outweigh that state.", "The rest of the states lies in shells that aren't named, such as most elements' outer s, or in no orbital, as between the atoms. Most metals' empty p shells aren't projected on, so their neighbours' counts and shares take in part of that weight.", "The empty d shell of Ba is projected on for the shares, and not for the counts.", "The d shell of Ba is wide enough to take in part of the neighbours' states, so its weight in the filled states can be too high.", "These states are calculated without spin–orbit coupling, which would split Ba 5p and Sn 5p."], "caution": "The crystal's structure or ground state is in some doubt; see the notes after the results.", "structure": {"cell": {"a": 4.353, "b": 4.347, "c": 6.107, "beta": 105.54}, "sites": [["Ba", "1a", 0, 0, 0], ["Sn", "1b", 0.3706, 0.5, 0.4716], ["S", "1a", 0.7244, 0, 0.4508], ["S", "1b", 0.4631, 0.5, 0.8879]], "relaxed_in": "r²SCAN+rVV10", "starting_structure": "a calculated one from the Alexandria database"}, "values": {"filled_shells": {"Ba 5p": {"electrons_per_atom": 6.0, "centre_eV": -12.62, "lower_mark_eV": -13.5, "upper_mark_eV": -11.6}, "Sn 5s": {"electrons_per_atom": 1.7, "centre_eV": -5.89, "lower_mark_eV": -10.5, "upper_mark_eV": -0.9}, "Sn 5p": {"electrons_per_atom": 2.0, "centre_eV": null, "lower_mark_eV": null, "upper_mark_eV": -0.9}, "S 3p": {"electrons_per_atom": 5.0, "centre_eV": -2.49, "lower_mark_eV": -4.8, "upper_mark_eV": -1.3}}, "shares_within_0.3_eV_of_the_valence_band_top_percent": {"S 3p": 53, "Sn 5s": 22, "Sn 5p": 17, "Ba 5d": 5, "the rest": 4}, "shares_within_0.3_eV_of_the_conduction_band_bottom_percent": {"Sn 5p": 69, "S 3p": 7, "Ba 5d": 5, "Sn 5s": 3, "the rest": 16}, "shares_of_the_highest_filled_state_percent": {"S 3p": 55, "Sn 5s": 25, "Sn 5p": 14, "Ba 5d": 4, "the rest": 3}, "shares_of_the_lowest_empty_state_percent": {"Sn 5p": 73, "Ba 5d": 4, "S 3p": 3, "Sn 5s": 2, "the rest": 18}}, "ground_state": {"method": "r²SCAN+rVV10", "program": "our DFT code", "energy_above_hull_meV_per_atom": 8, "magnetic_order": "none"}, "notes_on_the_results": {"notes": ["Part of Sn 5p lies far down, among the s bands, which pull its lower mark down to −12.6 eV, and can pull its centre too, which comes out at −3.94 eV, so neither is given as a value.", "The highest energy at which Ba 5p holds most of the states is −12.42 eV, with no empty range between that and the next filled states.", "The remaining notes are on the crystal's structure and ground state.", "The crystal lies 8 meV per atom above another structure of this formula, a measured one (COD 2106986) in space group P2_1/c.", "At its size, the gap in r²SCAN+rVV10 is typically 20 to 40% too narrow, by our tests, and can be under half the real one."]}, "run_times": {"this_property": ["Our DFT code, r²SCAN+rVV10 single point with density of states, 2 runs (4 atoms, 180 k-points, 1,690-point k-mesh for the density of states): 17 to 18 s each on 16 vCPUs (AMD EPYC).", "Of these, the runs added for the analysis of the shells (methods run: r²SCAN+rVV10) used 4.5 vCPU-minutes.", "Of these, the runs added for the analysis of the band edges (methods run: r²SCAN+rVV10) used 4.8 vCPU-minutes.", "A calculation may also rest on runs that weren't added for it."]}}